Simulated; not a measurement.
{"formula": "BaMgTaN3", "space_group": "Cmcm", "property": "lattice thermal conductivity", "of": {"temperature_K": 300}, "method": {"name": "the phonons' Boltzmann equation by relaxation times, with three-phonon and isotope scattering, and wave-like tunnelling between branches, on forces from r²SCAN", "program": "The DFT code and phono3py 4.13, with our own scripts for the force constants", "known_error": "In our tests near 300 K, some in PBEsol, crystals that were too anharmonic for this method or had imaginary modes came out at 0.3 to 4 times the measured value."}, "notes": ["The crystal is taken as perfectly ordered, and any mixing of its elements on one kind of site, as in a solid solution, would usually lower the conductivity, and greatly if their masses differ widely.", "Wavevectors q are in the reciprocal axes of the conventional cell.", "The values leave out spin–orbit coupling.", "The remaining notes are on the crystal's structure and ground state.", "The gap in r²SCAN is typically 20 to 30% too narrow, by our tests."], "caution": "Some of these results are doubtful; see the notes after them.", "structure": {"cell": {"a": 5.757, "b": 10.706, "c": 5.713}, "sites": [["Ba", "4c", 0, 0.24, 0.25], ["Mg", "4c", 0, 0.935, 0.25], ["Ta", "4c", 0, 0.5577, 0.25], ["N", "4c", 0, 0.7347, 0.25], ["N", "8e", 0.2613, 0, 0]], "relaxed_in": "r²SCAN", "starting_structure": "a calculated one from the Alexandria database"}, "values": {"conductivity_W_per_m_K": null}, "ground_state": {"method": "r²SCAN", "program": "dft", "energy_above_hull_meV_per_atom": 1, "magnetic_order": "none"}, "notes_on_the_results": {"notes": ["The conductivity isn't settled, since the fitted force constants give imaginary phonons, among them one of 13i cm⁻¹ at q = (2/7, 0, 0) (in the Brillouin zone of Cmcm), moving the atoms mostly along c, with 41% of its kinetic energy on Ta, 40% on Ba and 14% on N, so the crystal may be unstable at 0 K in this method, though the error from the fit or the k-points can be as large in a soft mode.", "With the imaginary modes simply left out, phono3py gives 11 W/(m K) at 300 K, as a mean over directions, with principal values from 9.6 to 12. That is by relaxation times and tunnelling, and without four-phonon scattering. It may be far off, and counts as no value. In our test in DFT, five real crystals with modes of up to 110i cm⁻¹ came out at 0.3 to 1.9 times their measured conductivities.", "Its harmonic spectrum, by frozen waves, leaves it unsettled whether any mode is imaginary. The lowest came out at 8i cm⁻¹ at q = (0, 0, 1/3)."]}, "run_times": {"this_property": ["Drawing of randomly displaced supercells: 1 s on 4 vCPUs (AMD EPYC).", "r²SCAN single point, 90 runs: from 7 s (48 atoms, 9 k-points) to 18 s (60 atoms, 16 k-points) on 16 vCPUs (AMD EPYC), summing to 17 min.", "r²SCAN single point, 32 runs: from 17 s (36 atoms, 9 k-points) to 27 s (48 atoms, 2×2×2 k-mesh) on 4 vCPUs (AMD EPYC), summing to 11 min.", "r²SCAN DFPT permittivity and Born charges with their ground state (12 atoms, 96 k-points, further k-points of its own for the field's response): 29 s on 16 vCPUs (AMD EPYC).", "phono3py, harmonic phonons, after a fit of force constants to given forces (12 atoms, 810 q-points): 35 s on 16 vCPUs (AMD EPYC).", "phono3py, phonon Boltzmann transport by relaxation times with three-phonon scattering, after a fit of force constants to given forces (12 atoms, 810 q-points): 3.2 min on 16 vCPUs (AMD EPYC).", "Together these used 6.4 vCPU-hours."]}}